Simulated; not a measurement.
{"material": "amorphous Ge₂₉Si₂₄Te₃₁Se₁₆", "nominal_atomic_percent": {"Ge": 29.0, "Se": 16.0, "Si": 24.0, "Te": 31.0}, "how_its_cells_were_made": "A learned potential (a NEP) cooled 6 melts of about 100 atoms (starting temperature 1200 K) at 0.7 K/ps, under 0.3 GPa, and another, PET-MAD, annealed them. VASP, in r²SCAN+rVV10 without spin, then relaxed each glass's atoms and volume at 0 K. The melts were cooled under a load, which was chosen to bring six trial glasses near their measured densities. So fast a quench leaves more disorder than a real glass has, and the composition may really crystallise or unmix.", "cell": "Number 6 of 6. One cell's values scatter about the glass's.", "atoms_in_the_cell": {"Ge": 29, "Se": 16, "Si": 24, "Te": 31}, "structure": {"method": "A learned potential's quench, last relaxed in r²SCAN+rVV10 by our DFT code.", "cubic_cell_side_angstrom": 14.23, "positions_angstrom": {"Ge": [[0.54, 6.21, 1.42], [7.2, 7.68, 0.21], [6.13, 7.47, 10.69], [5.82, 4.97, 7.75], [0.99, 2.61, 9.99], [0.37, 2.66, 7.57], [7.19, 0.94, 11.73], [9.7, 8.99, 11.47], [5.77, 3.21, 9.55], [8.93, 5.51, 12.38], [3.37, 5.48, 7.85], [3.19, 10.39, 10.35], [2.88, 8.01, 7.53], [14.0, 3.37, 13.73], [1.96, 10.73, 0.98], [11.01, 1.45, 2.18], [10.34, 7.39, 13.36], [2.37, 3.61, 6.62], [9.21, 6.06, 8.54], [5.54, 6.89, 4.3], [11.69, 13.73, 3.73], [1.8, 3.89, 4.25], [8.38, 4.51, 4.76], [5.11, 2.68, 4.71], [0.09, 9.86, 3.45], [11.37, 10.36, 5.58], [13.9, 11.55, 9.97], [1.76, 6.26, 3.54], [10.88, 10.75, 1.88]], "Se": [[6.45, 12.78, 13.89], [3.34, 13.79, 0.85], [13.55, 11.4, 6.05], [7.65, 9.35, 2.11], [10.9, 3.07, 7.43], [5.14, 8.72, 5.9], [8.81, 8.02, 5.52], [12.38, 6.63, 12.17], [4.89, 1.67, 12.03], [13.35, 5.7, 9.04], [7.23, 0.48, 6.88], [0.95, 13.31, 8.98], [8.82, 5.76, 2.72], [0.15, 1.09, 0.25], [7.14, 13.19, 10.37], [3.81, 7.91, 10.38]], "Si": [[14.13, 0.04, 12.45], [9.99, 5.0, 6.5], [6.83, 1.05, 4.71], [10.35, 10.16, 7.8], [9.71, 4.59, 10.34], [5.03, 13.5, 9.38], [0.22, 0.94, 5.92], [3.76, 1.7, 6.43], [13.29, 3.04, 11.43], [3.8, 13.98, 11.32], [8.34, 1.44, 13.83], [11.56, 11.67, 9.16], [12.85, 4.25, 7.32], [4.21, 12.62, 13.27], [7.15, 8.64, 7.0], [5.57, 14.11, 1.32], [5.34, 1.22, 8.08], [1.55, 0.38, 10.79], [3.75, 7.51, 2.85], [12.71, 13.55, 5.94], [7.0, 6.9, 8.53], [12.04, 4.86, 10.73], [7.68, 7.59, 3.53], [6.05, 4.78, 5.39]], "Te": [[11.72, 8.72, 3.55], [12.63, 4.72, 1.34], [6.1, 13.16, 3.6], [11.0, 13.77, 7.83], [9.74, 13.88, 0.62], [3.6, 2.93, 2.64], [8.52, 2.36, 9.81], [6.5, 2.24, 1.11], [7.91, 10.91, 7.8], [14.06, 11.77, 12.61], [13.23, 12.3, 2.15], [0.77, 9.22, 9.61], [9.76, 11.94, 4.18], [12.12, 5.89, 5.51], [12.03, 0.88, 11.36], [10.31, 11.57, 11.36], [6.33, 5.33, 12.22], [4.47, 11.49, 8.01], [9.87, 3.45, 13.78], [9.19, 2.01, 4.28], [3.75, 10.15, 13.33], [13.8, 2.46, 3.96], [2.89, 4.41, 10.27], [7.09, 9.49, 12.05], [10.91, 8.07, 9.12], [0.06, 8.72, 0.75], [0.86, 7.67, 5.52], [4.65, 6.8, 0.63], [1.95, 4.78, 13.96], [3.26, 9.98, 3.23], [2.42, 14.0, 5.48]]}}, "density": {"method": "The volume that VASP's r²SCAN+rVV10 gave after the learned potential's quench.", "known_error": "It was about 4% under the measured density in 32 chalcogenide glasses and films.", "g_per_cm3": 4.61}, "thermal_conductivity": {"method": "Calculated by the harmonic theory of Allen and Feldman, in r²SCAN+rVV10 without spin, by our plane-wave PAW DFT code. That relaxed the cell's atoms again at its volume, to 0.003 eV/Å, and found its force constants by perturbation theory, at 300 eV and Γ. They were interpolated to 4×4×4 wavevectors, with the long-ranged forces of the Born charges. A mode's diffusivity sums its couplings to the others by the heat flux, and we gave that sum's delta function a Gaussian's standard deviation of 0.43 meV, which is four spacings of the lower half of the modes. The modes have Bose–Einstein statistics, and the structure is frozen at every temperature. Anharmonicity, the long free paths of sound waves, any electrons' heat and a film's interfaces are left out.", "known_error": "It usually reads low, and it failed its check on changes. For about 35 chalcogenide glasses and films at room temperature, it gave a median of about 0.75 of the measured value, and 0.6 to 1.15 for eight in ten. Most bulk selenides read about 0.7, as did Ge₂Sb₂Te₅, the best-measured film, while one laboratory's films and two Te-rich glasses mostly read high. It followed the changes among bulk Ge–Ga–Se glasses, but among like tellurides it did worse than assuming none. Other temperatures are unchecked, and many such glasses soften or crystallise below 600 K.", "at_300_k_w_per_m_k": 0.167, "along_x_y_and_z_at_300_k_w_per_m_k": [0.176, 0.15, 0.175], "by_temperature_w_per_m_k": {"100 K": 0.15, "150 K": 0.159, "200 K": 0.164, "250 K": 0.166, "300 K": 0.167, "400 K": 0.168, "500 K": 0.169, "600 K": 0.169}}, "dielectric_response": {"method": "Perturbation theory in r²SCAN+rVV10 by our DFT code, on one shifted k-point, with the ions' part from the harmonic modes at Γ. One soft mode can dominate that part in a cell.", "known_error": "These weren't checked against measurements, and defect levels in a quenched cell's gap can inflate them. In 99 chalcogenide cells the electronic constant was a median 6% above that of a method in VASP, and the static one 9%. In this cell, the program warned that the k-points may be too few for this response.", "electronic_dielectric_constant": 12.1, "static_dielectric_constant": 17.5, "mean_born_charges_e": {"Ge": 1.42, "Se": -1.79, "Si": 1.26, "Te": -1.37}}, "run_times": ["r²SCAN+rVV10 relaxation, perturbation theory with a field and Allen–Feldman sums in our DFT code (100 atoms): 914 s on 16 vCPUs (AMD EPYC)."]}